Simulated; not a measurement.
{"formula": "Sr2NF", "space_group": "Fd-3m", "property": "band gap", "method": {"name": "HSE06, without phonons or spin–orbit coupling, but for the values that name the coupling", "program": "dft", "known_error": "In our tests on 150 semiconductors to which it gave 1 to 4 eV, HSE06 missed the measured gap by 0.3 eV on average, and was up to about 1 eV too narrow in ionic ones."}, "values": {"band_gap_eV": 2.45, "gap_type": "direct", "valence_top_at": "Γ", "conduction_bottom_at": "Γ", "least_direct_gap_eV": 2.45, "band_gap_with_spin_orbit_eV": 2.45}, "structure": {"origin_choice": 2, "cell": {"a": 10.643}, "sites": [["Sr", "32e", 0.2411, 0.2411, 0.2411], ["N", "16c", 0, 0, 0], ["F", "16d", 0.5, 0.5, 0.5]], "relaxed_in": "r²SCAN", "starting_structure": "a calculated one from the Open Quantum Materials Database"}, "ground_state": {"method": "r²SCAN", "program": "dft", "energy_above_hull_meV_per_atom": 0, "band_gap_eV": 1.75, "magnetic_order": "none"}, "notes_on_the_results": {"notes": ["The valence bands are as high at L, to within 0.01 eV.", "Spin–orbit coupling doesn't change the gap in r²SCAN on this structure, and so is taken not to change HSE06's."]}, "run_times": {"this_property": ["HSE06 single point with band energies (16 atoms, 3×3×3 k-mesh, bands at 2 k-points): 16 s on 16 vCPUs (AMD EPYC).", "r²SCAN+SOC single point with band energies (16 atoms, 3×3×3 k-mesh, with a search for the band edges): 1.7 min on 16 vCPUs (Intel Xeon).", "Together these used 32 vCPU-minutes.", "Of these, the runs added for a study of the band edges with spin–orbit coupling used 27 vCPU-minutes."]}}